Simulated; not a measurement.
{"formula": "LaOsGeSi", "space_group": "P2_1/m", "property": "electric field gradients and quadrupole couplings", "method": {"name": "r²SCAN", "program": "dft", "known_error": "These runs use's own PAW data, which differ from the ground state's."}, "notes": ["The gradients are for atoms at rest. Vzz is the tensor's principal value of largest size. A coupling is the size of eQVzz/h, for the isotope's tabulated quadrupole moment Q (Stone, IAEA, INDC(NDS)-0833, 2021).", "Spin–orbit coupling is left out, which can move the gradients at and beside Os. In our tests it moved some heavy elements' by next to nothing, and Bi's in Bi₂Se₃ by over half.", "We haven't compared a gradient at Os with measurement, so the known error doesn't cover it."], "caution": "Some of these results are doubtful; see the notes after them.", "values": {"sites": {"La": {"Vzz_1e21_V_per_m2": -3.92, "asymmetry": 0.98, "isotope": "139La", "quadrupole_coupling_size_MHz": 19.5, "highest_NQR_line_MHz": 3.75}, "Os": {"Vzz_1e21_V_per_m2": -10.5, "asymmetry": 0.62, "Vzz_axis": "towards a neighbouring Si", "isotope": "189Os", "quadrupole_coupling_size_MHz": 218, "highest_NQR_line_MHz": 116}, "Ge": {"Vzz_1e21_V_per_m2": -9.97, "asymmetry": 0.98, "isotope": "73Ge", "quadrupole_coupling_size_MHz": 47.2, "highest_NQR_line_MHz": 7.23}, "Si": {"Vzz_1e21_V_per_m2": -2.28, "asymmetry": 0.49}}}, "structure": {"cell": {"a": 4.515, "b": 4.256, "c": 8.471, "beta": 102.45}, "sites": [["La", "2e", 0.1048, 0.25, 0.207], ["Os", "2e", 0.379, 0.25, 0.6062], ["Ge", "2e", 0.4433, 0.25, 0.9021], ["Si", "2e", 0.8298, 0.25, 0.5014]], "relaxed_in": "r²SCAN", "starting_structure": "a calculated one from the Open Quantum Materials Database"}, "ground_state": {"method": "r²SCAN", "program": "dft", "energy_above_hull_meV_per_atom": 0, "magnetic_order": "none"}, "notes_on_the_results": {"notes": ["By Löwdin's projections in the DFT code, Os's d orbitals hold 7.23 electrons, and dxy + dx²−y² − (dxz + dyz)/2 − dz² is −0.02, with z along the axis of Vzz. These counts move charge from anions to cations, so they compare only between sites with like neighbours, and to about 0.03 electron. A positive imbalance makes Vzz more positive, but uneven p orbitals, which aren't counted, often outweigh it.", "At La, Ge and Si, a coarser mesh of k-points may change the gradient by up to a quarter, or by 0.04 × 10²¹ V/m² where it is small.", "Where the asymmetry is near 1, Vzz's sign and axis say little."]}, "run_times": {"this_property": ["r²SCAN single point with electric field gradients (8 atoms, 2,520 k-points): 1.8 min on 16 vCPUs (Intel Xeon).", "r²SCAN single point with electric field gradients on a coarser k-mesh as a check (8 atoms, 1,120 k-points): 2.0 min on 4 vCPUs (Intel Xeon).", "r²SCAN single point (8 atoms, 528 k-points): 13 s on 16 vCPUs (Intel Xeon).", "Together these used 40 vCPU-minutes."]}}